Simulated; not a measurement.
{"formula": "Ta3V3Sn2", "space_group": "R32", "property": "magnetocrystalline anisotropy and orbital moments", "method": {"name": "r²SCAN with spin–orbit coupling, by second variation with a local stand-in for r²SCAN's exchange–correlation kernel in the spins' response", "program": "dft", "known_error": "On 20 ferromagnetic metals in our tests, given their measured structures and orders, it had the measured easy direction for 15 and the anisotropy constant within a factor of two for 10, but another order can reverse its sign."}, "notes": ["Orbital moments are means over a site's atoms, within atomic spheres, in second variation, and positive where parallel to the atom's spin.", "The finest k-mesh has 3,969 points, with 152 empty bands and a smearing of 0.1 eV.", "The anisotropy is for 0 K, and includes the dipolar energy. We haven't tested the orbital moments against measurements.", "The remaining notes are on the crystal's structure and ground state.", "r²SCAN can give a metal moments that are too large, or that the real one lacks, and can choose the wrong order."], "caution": "Some of these results are doubtful; see the notes after them.", "values": {"anisotropy_constant_MJ_per_m3": 0.16, "anisotropy_energy_meV_per_magnetic_atom": 0.046, "easy_axis": "a", "hard_axis": "[0.14 0.28 1]", "direction_is_clear_of_the_k_point_error": false, "orbital_moments_μB": {"spins along a": {"Ta": -0.008, "V": -0.047}, "spins along [0.50 1 −0.15]": {"Ta": -0.006, "V": -0.046}}}, "structure": {"cell": {"a": 7.33, "c": 8.764}, "sites": [["Ta", "9d", 0.244, 0, 0], ["V", "9e", 0.7345, 0, 0.5], ["Sn", "6c", 0, 0, 0.2641]], "relaxed_in": "r²SCAN", "starting_structure": "a calculated one from the Open Quantum Materials Database"}, "ground_state": {"method": "r²SCAN", "program": "dft", "energy_above_hull_meV_per_atom": 49, "magnetic_order": "antiferromagnetic", "kind_of_order_is_decided_in_this_method": false}, "notes_on_the_results": {"notes": ["In the calculated order, spins are opposed in all of the V–V pairs at 3.05 Å and in 2/3 at 3.37 Å. The real crystal's pattern can be another.", "Spin–orbit coupling is added to the collinear state by second variation. In r²SCAN the spin moments within atomic spheres are Ta ±0.04 and 0.00; V ±0.86 and ±0.63 μB.", "The easiest direction comes out as a. Spins along [0.50 1 −0.15] cost 0.046 meV per magnetic atom more, and along [0.14 0.28 1], the hardest, 0.091. The barrier between the first two is K = 0.161 MJ/m³, to within about 0.093 from the k-points and their smearing. K is too near its error, so which direction is easier isn't settled. The order has less symmetry than the crystal, and this is for the domain whose spins are reversed by the shortest step along [1 2 −1] and kept by that along [211].", "In meV per magnetic atom, the energy along [0.50 1 −0.15] less that along a is made of +0.047 from spin–orbit coupling in second variation and −0.001 from the dipolar fields of every atom's moment (without a sample's shape). Half the change in each element's spin–orbit energy is Ta +0.035, V +0.000, Sn −0.001. That splits what two elements cause together equally between them, and would add up to the first part if second order were exact.", "The DFT code's own check of how the spins respond is poor here, so second variation may be far off a self-consistent result.", "The remaining notes are on the crystal's structure and ground state.", "The magnetic order is undecided, since the lowest states are too close to rank with confidence.", "In its magnetic order, a distortion strains the crystal by up to 0.3%, which is averaged out in the structure that is given."]}, "run_times": {"this_property": ["r²SCAN single point with force-theorem magnetic anisotropy, 2 runs (16 atoms, 147 k-points, spin-polarised): 2.1 min and 21 min (1,176-point k-mesh for the non-self-consistent bands) on 16 vCPUs.", "r²SCAN single point with force-theorem magnetic anisotropy (16 atoms, 147 k-points, 3,969-point k-mesh for the non-self-consistent bands, spin-polarised): 51 min on 32 vCPUs (Intel Xeon).", "pymatgen, Ewald sums of magnetic dipoles: 1 s on 4 vCPUs (Intel Xeon).", "Together these used 33 vCPU-hours."]}}